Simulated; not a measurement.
{"material": "amorphous Si₆₉Al₃₁ oxynitride with 7% N", "family": "silicate glasses and oxynitrides", "design": {"base": "Si", "second": "Al", "second_percent": 31, "third": null, "third_percent": 0, "fourth": null, "fourth_percent": 0, "nitrogen": 7}, "nominal_atomic_percent": {"Al": 11.14, "N": 4.48, "O": 59.58, "Si": 24.8}, "method": "One cell of this glass, which learned potentials quenched from the melt and DFT then relaxed. One cell's values scatter about the glass's. Springs kept the hot anions from pairing. So fast a quench leaves more disorder than a real glass has, and the composition may really crystallise or unmix. VASP then calculated the cells in r²SCAN+rVV10 at one k-point, without spin. A cell counts as relaxed if no force is over 0.15 eV/Å. A learned potential proposes how the ions follow a strain or a field, and directions in which it slides are pinned. That can leave one cell's modulus a fifth too high. The moduli are Voigt's averages, an upper bound. Neighbours are counted within 1.32 times the cation's usual distance to its three nearest anions, and their means are over the cations. The mean bond length averages each kind of bond's median. The formation energy is from the elements' crystals and molecules, whose runs had their own cutoff and k-meshes, with no correction. The electrons' responses are plain r²SCAN's. The spectrum is of independent electrons on a finer mesh, with the empty bands raised by HSE06's shift. Tauc's line is fitted where α is 30,000 to 200,000 per cm, and no gap is given where it ends well below the cells' lowest transitions. The index is at 633 nm, from ε∞ in a finite field, with that spectrum's dispersion.", "check_against_measurements": {"summary": "Against measurements on dense films and bulk glasses of oxides and oxynitrides, this method's mean error, and its root-mean-square error in a change, were: density 1% low and 5% (45 cases); Young's modulus 18% low and 21% (29 cases); index 1% high and 3% (34 cases); dielectric constant κ 3% low and 37% (76 cases); Tauc gap 13% low and 23% (31 cases, and 1 with no value). Over amorphous materials of all sorts, they were 1% high and 2% for 50 bond lengths, and 1% high and 13% for 53 coordination numbers. No formation energy or thermal conductivity was compared.", "properties": {"density": {"bar": "met", "least_change_taken_as_resolved": "12%"}, "Young's modulus": {"bar": "missed, with an error in a change of 21% (23% among films), against a bar of 11% and 64% for predicting no change", "least_change_taken_as_resolved": "26%"}, "refractive index": {"bar": "missed, with an error in a change of 4.1% among films, against a bar of 3.5% and 19% for predicting no change", "least_change_taken_as_resolved": "7%"}, "dielectric constant κ": {"bar": "missed, with an error in a change of 37% (45% among films), against a bar of 15% and 90% for predicting no change", "least_change_taken_as_resolved": "57%"}, "Tauc gap": {"bar": "missed, with an error in a change of 23%, against a bar of 9% and 39% for predicting no change", "least_change_taken_as_resolved": "26%"}, "mean bond length": {"bar": "missed, with an error in a change of 2.7% among films, against a bar of 2% and 22% for predicting no change", "least_change_taken_as_resolved": "4%"}, "mean coordination number": {"bar": "missed, with an error in a change of 13% (15% among films), against a bar of 10% and 69% for predicting no change", "least_change_taken_as_resolved": "17%"}}}, "atoms_in_the_cell": {"Al": 11, "N": 5, "O": 59, "Si": 25}, "density_g_per_cm3": 2.267, "youngs_modulus_gpa": 82.644, "mean_coordination": 3.972, "mean_bond_length_angstrom": 1.668, "formation_energy_ev_per_atom": -2.815, "static_dielectric_constant": 4.275, "refractive_index": 1.511, "tauc_gap_ev": 6.238, "bulk_modulus_gpa": 46.221, "shear_modulus_gpa": 34.378, "electronic_dielectric_constant": 2.255, "hse06_gap_between_levels_at_gamma_ev": 4.912, "failures": [], "structure_from_the_learned_potential": {"cubic_cell_side_angstrom": 11.394, "positions_angstrom": {"Al": [[8.185, 6.405, 2.489], [9.088, 11.045, 5.991], [9.105, 11.144, 9.258], [11.383, 5.742, 1.698], [2.061, 5.847, 4.341], [0.693, 7.862, 5.06], [6.221, 4.294, 2.04], [9.683, 4.311, 8.454], [6.492, 10.188, 10.417], [8.307, 9.015, 7.68], [3.248, 8.836, 5.876]], "N": [[9.769, 10.307, 7.709], [8.344, 1.408, 9.187], [4.76, 7.783, 0.338], [6.671, 9.764, 0.846], [7.982, 4.647, 2.165]], "O": [[7.878, 0.444, 2.384], [4.054, 3.591, 7.632], [0.582, 8.906, 8.8], [7.7, 9.933, 9.166], [0.174, 8.312, 3.507], [2.523, 10.478, 5.533], [7.971, 0.77, 6.614], [3.775, 3.552, 10.667], [4.187, 2.332, 3.677], [2.181, 2.342, 8.976], [1.468, 4.079, 7.126], [5.645, 5.07, 0.323], [3.074, 1.117, 11.143], [0.501, 5.654, 0.026], [9.924, 6.867, 2.07], [6.052, 5.34, 7.651], [2.536, 1.676, 6.518], [0.84, 11.224, 7.483], [9.972, 10.94, 10.726], [7.796, 7.402, 7.759], [8.488, 2.587, 0.386], [2.894, 8.736, 7.542], [9.416, 2.407, 2.888], [1.155, 5.721, 2.905], [7.78, 7.26, 3.972], [4.909, 9.763, 9.882], [1.247, 3.072, 11.337], [5.308, 0.479, 1.895], [8.27, 5.099, 9.081], [3.053, 4.53, 4.77], [6.907, 0.543, 11.193], [2.733, 8.074, 10.039], [6.355, 2.949, 10.193], [8.45, 9.294, 5.818], [10.649, 5.506, 7.664], [10.5, 4.106, 1.212], [5.599, 2.87, 1.258], [4.911, 8.954, 5.501], [5.482, 3.798, 5.489], [1.648, 6.517, 8.116], [9.162, 9.202, 3.152], [0.709, 6.108, 5.604], [10.415, 0.195, 1.927], [6.889, 9.889, 3.997], [0.985, 11.172, 0.385], [9.188, 3.097, 7.297], [5.09, 4.826, 3.172], [4.963, 8.777, 2.861], [10.591, 3.751, 9.849], [4.595, 11.171, 4.168], [3.252, 9.953, 0.5], [6.852, 7.118, 1.343], [2.795, 0.492, 2.291], [9.654, 0.233, 4.468], [2.458, 7.623, 4.847], [6.468, 6.784, 9.873], [10.805, 9.151, 1.076], [6.547, 2.712, 7.56], [0.125, 8.958, 6.219]], "Si": [[1.966, 8.021, 8.624], [6.732, 11.362, 1.396], [10.855, 10.73, 0.636], [5.262, 3.492, 11.227], [8.057, 8.811, 4.278], [5.572, 3.887, 7.092], [4.419, 3.862, 4.269], [7.61, 1.967, 10.563], [5.298, 9.719, 4.171], [5.775, 8.519, 1.505], [11.372, 9.778, 7.581], [9.041, 3.425, 1.684], [2.527, 2.509, 10.543], [5.909, 6.625, 11.338], [0.74, 5.543, 7.173], [8.026, 2.04, 7.606], [4.214, 0.858, 3.023], [0.031, 4.141, 11.115], [9.357, 0.78, 2.989], [10.409, 8.451, 2.459], [7.199, 6.12, 8.528], [2.572, 3.004, 7.557], [3.87, 8.924, 10.796], [2.031, 0.179, 6.506], [2.524, 11.368, 0.766]]}}, "structure_relaxed_by_dft": {"cubic_cell_side_angstrom": 11.382, "positions_angstrom": {"Al": [[8.174, 6.396, 2.493], [9.079, 11.029, 5.983], [9.088, 11.137, 9.25], [11.36, 5.738, 1.689], [2.051, 5.846, 4.337], [0.695, 7.867, 5.051], [6.211, 4.294, 2.035], [9.671, 4.305, 8.437], [6.489, 10.179, 10.402], [8.306, 9.005, 7.676], [3.258, 8.807, 5.872]], "N": [[9.762, 10.303, 7.704], [8.331, 1.412, 9.166], [4.76, 7.771, 0.341], [6.674, 9.753, 0.844], [7.972, 4.639, 2.165]], "O": [[7.871, 0.455, 2.382], [4.047, 3.6, 7.615], [0.573, 8.884, 8.799], [7.695, 9.919, 9.152], [0.169, 8.323, 3.505], [2.538, 10.454, 5.545], [7.957, 0.76, 6.601], [3.763, 3.554, 10.675], [4.194, 2.337, 3.669], [2.183, 2.349, 8.966], [1.449, 4.076, 7.118], [5.646, 5.06, 0.324], [3.072, 1.108, 11.124], [0.506, 5.651, 0.022], [9.91, 6.857, 2.067], [6.041, 5.344, 7.642], [2.52, 1.684, 6.505], [0.861, 11.199, 7.484], [9.947, 10.939, 10.72], [7.81, 7.388, 7.755], [8.481, 2.58, 0.381], [2.887, 8.686, 7.529], [9.422, 2.407, 2.883], [1.131, 5.723, 2.91], [7.765, 7.248, 3.974], [4.904, 9.754, 9.87], [1.241, 3.06, 11.333], [5.302, 0.47, 1.891], [8.256, 5.075, 9.08], [3.039, 4.523, 4.762], [6.908, 0.539, 11.174], [2.726, 8.069, 10.04], [6.341, 2.944, 10.173], [8.444, 9.278, 5.82], [10.615, 5.51, 7.643], [10.483, 4.109, 1.201], [5.61, 2.858, 1.26], [4.925, 8.935, 5.507], [5.481, 3.816, 5.469], [1.631, 6.487, 8.142], [9.139, 9.193, 3.14], [0.716, 6.121, 5.608], [10.412, 0.191, 1.925], [6.889, 9.893, 4.006], [0.99, 11.141, 0.375], [9.182, 3.097, 7.277], [5.066, 4.838, 3.149], [4.972, 8.767, 2.866], [10.587, 3.753, 9.825], [4.591, 11.163, 4.169], [3.271, 9.943, 0.519], [6.849, 7.103, 1.35], [2.787, 0.502, 2.291], [9.65, 0.225, 4.463], [2.461, 7.617, 4.825], [6.465, 6.768, 9.865], [10.782, 9.136, 1.066], [6.54, 2.716, 7.537], [0.119, 8.949, 6.217]], "Si": [[1.957, 7.997, 8.627], [6.73, 11.352, 1.392], [10.845, 10.715, 0.631], [5.257, 3.485, 11.218], [8.046, 8.8, 4.28], [5.565, 3.891, 7.076], [4.41, 3.869, 4.255], [7.601, 1.965, 10.543], [5.299, 9.712, 4.177], [5.774, 8.511, 1.504], [11.36, 9.768, 7.582], [9.027, 3.422, 1.679], [2.523, 2.504, 10.535], [5.906, 6.616, 11.332], [0.726, 5.541, 7.168], [8.017, 2.038, 7.586], [4.209, 0.86, 3.021], [0.033, 4.137, 11.099], [9.355, 0.781, 2.985], [10.392, 8.444, 2.454], [7.196, 6.111, 8.522], [2.564, 3.009, 7.542], [3.87, 8.912, 10.792], [2.035, 0.182, 6.495], [2.525, 11.35, 0.769]]}}, "run_times": ["melt and quench on the learned potential PET-MAD-S 1.6 (with VASP's single points, to correct its pressure), 6 runs (95 to 103 atoms): 4,085 to 5,895 s each on 4 vCPUs (AMD EPYC, Intel Xeon).", "r²SCAN+rVV10 relaxation in VASP, 6 runs (95 to 103 atoms): 195 to 405 s each on 16 vCPUs (AMD EPYC, Intel Xeon).", "r²SCAN response to a field in VASP, 4 runs (95 to 103 atoms): 666 to 1,210 s each on 16 vCPUs (AMD EPYC, Intel Xeon).", "r²SCAN response to a field in VASP (again, by damped steps, as the Born charges had missed their sum rule) (100 atoms): 2,401 s on 16 vCPUs (AMD EPYC).", "r²SCAN+rVV10 force constants in VASP, 4 runs (95 to 103 atoms): 351 to 757 s each on 16 vCPUs (AMD EPYC, Intel Xeon).", "r²SCAN+rVV10 elastic constants in VASP, 6 runs (95 to 103 atoms): 593 to 1,527 s each on 16 vCPUs (AMD EPYC, Intel Xeon).", "HSE06 levels in VASP, 4 runs (95 to 103 atoms): 109 to 154 s each on 16 vCPUs (AMD EPYC, Intel Xeon).", "r²SCAN optical spectrum in VASP, 4 runs (95 to 103 atoms): 278 to 721 s each on 16 vCPUs (AMD EPYC, Intel Xeon)."]}